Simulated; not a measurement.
{"formula": "CaCuAsO4", "space_group": "Imma", "property": "Bader charges", "method": {"name": "r²SCAN, with Bader's analysis of the density", "program": "our DFT code", "known_error": "In our tests on over 100 crystals, our DFT code's and VASP's mean charges of an element differed by 0.01 e in the median, and by about 0.3 e at most, in perchlorates, where our DFT code's match a calculation with all the electrons."}, "notes": ["A Bader charge is not an oxidation state: in a salt it's usually smaller, and in an alloy it also counts how the atoms share the space.", "Our own script averages the atoms' charges, and gives any maximum of the density on a bond between two like atoms of a non-metal or metalloid to those atoms.", "The remaining notes are on the crystal's structure and ground state.", "r²SCAN binds monovalent Cu in oxides too weakly against divalent Cu and the metal, by about 0.1 eV for each Cu atom in our test against measurement. So it makes Cu₂O unstable against CuO and Cu, though the real one is stable.", "r²SCAN puts Cu's and Ag's filled d levels too high, so such a compound's gap is typically 0.8 to 1.5 eV too narrow, and can close."], "structure": {"cell": {"a": 5.829, "b": 7.667, "c": 8.002}, "sites": [["Ca", "4a", 0, 0, 0], ["Cu", "4c", 0.25, 0.25, 0.25], ["As", "4e", 0, 0.25, 0.6052], ["O", "8h", 0, 0.0644, 0.713], ["O", "8i", 0.2453, 0.25, 0.4807]], "relaxed_in": "r²SCAN", "starting_structure": "a calculated one from the Alexandria database"}, "values": {"mean_charges_e": {"Ca": 1.64, "Cu": 0.66, "As": 2.79, "O": -1.27}, "mean_basin_volumes_Å3": {"Ca": 11.9, "Cu": 13.6, "As": 7.7, "O": 14.1}}, "ground_state": {"method": "r²SCAN", "program": "our DFT code", "energy_above_hull_meV_per_atom": 87, "magnetic_order": "none"}, "run_times": {"this_property": ["Our DFT code, r²SCAN single point with Bader charges (14 atoms, 256 k-points): 27 s on 4 vCPUs (AMD EPYC)."]}}